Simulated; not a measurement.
{"title": "On GaF₃(01-12) at its fivefold site, SiCl₃(CH₃) hands one Cl to one Ga atom, and leaves with one of the surface's halogen atoms", "sort": "barrier of a ligand exchange", "process": "A model of a step in thermal atomic layer etching. Materials and reagents are varied systematically, so this pair needn't be a known or workable etch.", "equation": "F* + SiCl₃(CH₃) → Cl* + SiFCl₂(CH₃)", "notation": "A star marks what is bound to the surface. Each gas is the one written molecule, though some would condense or form dimers, as those of Al and Ga do strongly.", "surface": "GaF₃(01-12) at its fivefold site. The reacting atom is one of the top Ga atoms, chosen for its low coordination. It starts with 5 F as neighbours, of which no F is terminal. Only paths that hand the ligand to that atom were searched.", "series": [{"series": "On fluorides and fluorinated surfaces, SiCl₃(CH₃) hands one Cl to a metal atom, and leaves with one of the surface's halogen atoms", "what_changes": "the surface", "here": "GaF₃(01-12) at its fivefold site"}, {"series": "On surfaces of GaF₃, SiCl₃(CH₃) hands one Cl to a metal atom, and leaves with one of the surface's halogen atoms", "what_changes": "the face or the site", "here": "GaF₃(01-12) at its fivefold site"}, {"series": "On the fivefold site of the (01-12) face of a trifluoride of corner-sharing octahedra, SiCl₃(CH₃) hands one Cl to a metal atom, and leaves with one of the surface's halogen atoms", "what_changes": "the compound", "here": "GaF₃"}, {"series": "On GaF₃(01-12) at its fivefold site, a reagent hands one Cl to one Ga atom, and leaves with one of the surface's halogen atoms", "what_changes": "the reagent", "here": "SiCl₃(CH₃)"}, {"series": "On GaF₃(01-12) at its fivefold site, a compound of Si hands one Cl to one Ga atom, and leaves with one of the surface's halogen atoms", "what_changes": "the ligands that stay", "here": "SiCl₃(CH₃)"}], "method": {"slab": "The slab was cut from the crystal, at r²SCAN+rVV10's lattice, as a stoichiometric and nonpolar one whose ending the learned potential PET-MAD chose. Both its sides were relaxed in r²SCAN+rVV10 before its lowest atoms were held. For this record DFT relaxed all but the 56 held atoms of the slab's 192 (Ga₄₈F₁₄₄), in a periodic cell of 14.21 by 14.21 Å at 86° (2.01 nm²) that is 27.5 Å high.", "dft": "Plane-wave PAW DFT, with a cutoff of 570 eV (around which the plane waves fade out), the Γ point alone, Gaussian smearing of 0.02 eV and a dipole correction. Each gas is one molecule in a box, at the same cutoff. Structures were converged on r²SCAN+rVV10's own forces, to 0.03 eV/Å unless a doubt says otherwise, by our optimiser, in which a learned potential only chooses the next point. Each energy is then a single point with a search for lower electronic states, magnetic ones included. The values in HSE06-D3(BJ), rev-vdW-DF2, RPBE and ωB97M-V are such single points on r²SCAN+rVV10's structures, and not those methods' own minima or saddles. RPBE has no dispersion term, so can put a state that dispersion binds, as it does a large adsorbed molecule, far too high.", "search": "Paths were searched with the potential PET-MAD (PET-MAD-S 1.6, learned from r²SCAN without spin), with D3(BJ) added. From 48 choices of reacting atoms it relaxed 218 poses with the bonds half made, tried to climb from 38 of them to saddles, and drove the bonds from 20 other starts, and found 34 paths, repeats included. The choices were of these sorts: Si goes to a terminal F that isn't bonded to that Ga atom; Si goes to a bridging F of the same Ga atom; Si goes to a bridging F that isn't bonded to that Ga atom. 3 of the lowest paths were then tried in DFT. The record gives one that runs downhill from the gas if there is one, and otherwise the lowest, preferring those without side reactions. Each saddle has a negative curvature in DFT, and was followed down on both sides. A lower path, or another reaction altogether, may exist. Any barrier between the gas and the path's start wasn't searched for in DFT. Where a path's products lie above its saddle, it was ranked mostly by their energy in the potential. The potential also searched for deeper bound states, from about 30 starts in which the ligand had already passed.", "zero_point_terms": "They are harmonic, from the vibrations of 16 atoms at and around the reacting bonds, with all the others held.", "warnings": "The optimiser's points go through the program's interface for dynamics, which can warn of a trajectory's energy whenever the search jumps to an unrelated structure. A real change of electronic state at a given structure shows against its single point, and is then listed as a doubt."}, "known_errors": ["This sort missed our check against the temperatures at which chlorosilanes begin to exchange Cl for F on fluoride powders, which tests only an order. Over 14 cases, the path's highest point over the free reagent in r²SCAN+rVV10 put 16 of 22 like pairs (73%) in the measured order, where the mark was 75% and chance gives 50%. No other reagent or sort of surface was tested. Si(CH₃)₄, which doesn't react, lay above SiCl₄ on 5 of the 5 fluorides that have both values, where the mark was 5 of 6. No single step's measured barrier was found.", "A search with twice the effort and another seed led DFT to a highest saddle or a product over 0.1 eV lower in 8 of 28 repeated cases (by up to 1.19 eV), and to another sort of outcome in 3. On bare oxides alone, it found a lower one in 4 of 7. A finer k-mesh changed 14 cases' energies by 0.003 eV on average (0.4% of their mean size), and by at most 0.01.", "Molecules and crystals passed our check of the changes between like cases, against measured or tabulated enthalpies, which include the vibrations that these energies lack. r²SCAN+rVV10's mean errors, with their shares of the enthalpies' mean size, were 0.17 eV (5%) for 19 sublimations of halides, 0.10 eV (9%) for 13 gaseous dimers and adducts, 0.31 eV (33%) for 9 gas reactions that each exchange two to four F for Cl (half of it from InF₃ alone) and 0.33 eV (35%) for 4 reactions that form gaseous acetylacetonates. In the first two groups its values mostly lie above the enthalpies. On r²SCAN+rVV10's structures the four shares were 4, 8, 50 and 52% in HSE06-D3(BJ); 11, 10, 39 and 46% in rev-vdW-DF2; 43, 42, 41 and 53% in RPBE; 4, 5, 35 and 24% in ωB97M-V.", "Energies are electronic ones, extrapolated to no smearing, with no zero-point, thermal or entropy terms and no spin–orbit coupling. They hold for this slab and coverage, and the slab's size wasn't varied for this case."], "reacting_bonds": {"site_and_mechanism": "Si goes to a terminal F that isn't bonded to that Ga atom", "bonds_to_form": ["Cl194–Ga44", "Si193–F183"], "bonds_to_break": ["Si193–Cl194"]}, "outcome": "One saddle was found on the path. This path's largest rise is from the path's end to the products apart. Off this path, a larger rise is the leaving molecule's desorption (with any later settling of the surface), after the exchange, from the most strongly bound state that a separate search found.", "values": [{"quantity": "barrier", "definition": "The energy of the saddle less that of the path's start.", "eV": {"r²SCAN+rVV10": 0.41, "HSE06-D3(BJ)": 0.46, "rev-vdW-DF2": 0.44, "RPBE": 0.59, "ωB97M-V": 0.4}, "agreement": "The slab's 4 methods with dispersion span 0.06 eV, or 15% of r²SCAN+rVV10's value.", "zero_point_term_to_add_eV": {"r²SCAN+rVV10": 0.0}}, {"quantity": "saddle's energy from the gas", "definition": "The energy of the saddle less that of the reactants apart. It's negative where the saddle lies below the gas's level.", "eV": {"r²SCAN+rVV10": -0.5, "HSE06-D3(BJ)": -0.34, "rev-vdW-DF2": -0.26, "RPBE": 0.89, "ωB97M-V": -0.45}, "agreement": "The slab's 4 methods with dispersion agree on the sign, and span 0.24 eV, or 48% of r²SCAN+rVV10's value. RPBE, without dispersion, has the opposite sign to r²SCAN+rVV10.", "zero_point_term_to_add_eV": {"r²SCAN+rVV10": 0.02}}, {"quantity": "reverse barrier", "definition": "The energy of the saddle less that of the path's end.", "eV": {"r²SCAN+rVV10": 0.98, "HSE06-D3(BJ)": 0.91, "rev-vdW-DF2": 0.85, "RPBE": 0.65, "ωB97M-V": 1.0}, "agreement": "The slab's 4 methods with dispersion span 0.15 eV, or 15% of r²SCAN+rVV10's value.", "zero_point_term_to_add_eV": {"r²SCAN+rVV10": -0.02}}, {"quantity": "largest rise", "definition": "Each method's own largest rise from one state to a later one, between the reactants and the products, among the path's states that it calculated. In r²SCAN+rVV10 it's from the path's end to the products apart.", "eV": {"r²SCAN+rVV10": 0.74, "HSE06-D3(BJ)": 0.52, "rev-vdW-DF2": 0.44, "RPBE": 0.89, "ωB97M-V": 0.69}, "agreement": "The slab's 4 methods with dispersion span 0.30 eV, or 41% of r²SCAN+rVV10's value.", "zero_point_term_to_add_eV": {"r²SCAN+rVV10": -0.03}}, {"quantity": "adsorption energy", "definition": "The energy of the path's start less that of the reactants apart. It's negative where the gas binds, before it reacts. Only places near the reacting sites were searched.", "eV": {"r²SCAN+rVV10": -0.91, "HSE06-D3(BJ)": -0.8, "rev-vdW-DF2": -0.7, "RPBE": 0.3, "ωB97M-V": -0.85}, "agreement": "The slab's 4 methods with dispersion agree on the sign, and span 0.21 eV, or 23% of r²SCAN+rVV10's value. RPBE, without dispersion, has the opposite sign to r²SCAN+rVV10.", "zero_point_term_to_add_eV": {"r²SCAN+rVV10": 0.03}}, {"quantity": "reaction energy", "definition": "The energy of the products apart less that of the reactants apart. It's negative where the step releases energy. The surface after was relaxed from this path's end, and may not be in its lowest form.", "eV": {"r²SCAN+rVV10": -0.73, "HSE06-D3(BJ)": -0.73, "rev-vdW-DF2": -0.7, "RPBE": -0.57, "ωB97M-V": -0.76}, "agreement": "The slab's 4 methods with dispersion agree on the sign, and span 0.06 eV, or 8% of r²SCAN+rVV10's value. RPBE, without dispersion, has the same sign as r²SCAN+rVV10.", "zero_point_term_to_add_eV": {"r²SCAN+rVV10": 0.01}}, {"quantity": "reaction energy before anything leaves", "definition": "The energy of the path's end less that of the reactants apart.", "eV": {"r²SCAN+rVV10": -1.48, "HSE06-D3(BJ)": -1.25, "rev-vdW-DF2": -1.11, "RPBE": 0.24, "ωB97M-V": -1.45}, "agreement": "The slab's 4 methods with dispersion agree on the sign, and span 0.37 eV, or 25% of r²SCAN+rVV10's value. RPBE, without dispersion, has the opposite sign to r²SCAN+rVV10.", "zero_point_term_to_add_eV": {"r²SCAN+rVV10": 0.04}}, {"quantity": "desorption energy of what leaves", "definition": "The energy of the products apart less that of the path's end. It includes the surface's relaxation afterwards, and no barrier to it was searched for.", "eV": {"r²SCAN+rVV10": 0.74, "HSE06-D3(BJ)": 0.52, "rev-vdW-DF2": 0.41, "RPBE": -0.81, "ωB97M-V": 0.69}, "agreement": "The slab's 4 methods with dispersion agree on the sign, and span 0.33 eV, or 45% of r²SCAN+rVV10's value. RPBE, without dispersion, has the opposite sign to r²SCAN+rVV10.", "zero_point_term_to_add_eV": {"r²SCAN+rVV10": -0.03}}, {"quantity": "energy of the deepest bound state that a separate search found", "definition": "From the reactants apart. The potential proposed it, and DFT relaxed it. The way into it wasn't calculated. In it the exchange is done, and the molecule that is to leave is still adsorbed. It has the bonds Ga42–Cl196 2.45, Ga45–Cl194 2.14, F183–Si193 1.57, Si193–Cl195 2.02, Si193–Cl196 2.13 and Si193–C197 1.82 Å.", "eV": {"r²SCAN+rVV10": -1.63, "HSE06-D3(BJ)": -1.47, "rev-vdW-DF2": -1.37, "RPBE": -0.28, "ωB97M-V": -1.59}, "agreement": "The slab's 4 methods with dispersion agree on the sign, and span 0.26 eV, or 16% of r²SCAN+rVV10's value. RPBE, without dispersion, has the same sign as r²SCAN+rVV10."}, {"quantity": "rise from that state", "definition": "The energy of the leaving gas and the surface after the step, less that state's. It is the leaving molecule's desorption (with any later settling of the surface), after the exchange, from the most strongly bound state that a separate search found. It matters only if the molecule reaches that state. The other values count from the path's own states.", "eV": {"r²SCAN+rVV10": 0.89, "HSE06-D3(BJ)": 0.74, "rev-vdW-DF2": 0.66, "RPBE": -0.29, "ωB97M-V": 0.83}, "agreement": "The slab's 4 methods with dispersion span 0.23 eV, or 26% of r²SCAN+rVV10's value. RPBE, without dispersion, has the opposite sign to r²SCAN+rVV10."}], "rate_constants": {"about": "log₁₀ of rates in s⁻¹ over one saddle at one site, by harmonic transition-state theory. Each takes its method's energies, and r²SCAN+rVV10's quantum vibrations of the atoms that the zero-point terms cover, with those under 50 cm⁻¹ raised to that. The spread is that of the methods with dispersion. It isn't the whole error, since tunnelling, other paths, anharmonic motion and the other atoms' entropy are left out. None is given where a barrier is too low for the theory, or from a molecule that the method binds by under 3kT. They haven't been checked against measurements, and aren't rates of growth or etching.", "tables": [{"of": "From the gas over the saddle. It's for a free site and an ideal gas at 1 Torr, and holds while adsorbed molecules mostly desorb again. None is given where they would mostly fill the site.", "rates": [{"celsius": 150, "log10_per_second": {"r²SCAN+rVV10": null, "HSE06-D3(BJ)": 3.0, "rev-vdW-DF2": 2.1, "RPBE": -11.6, "ωB97M-V": 4.4}}, {"celsius": 250, "log10_per_second": {"r²SCAN+rVV10": 4.0, "HSE06-D3(BJ)": 2.4, "rev-vdW-DF2": 1.7, "RPBE": -9.4, "ωB97M-V": 3.5}, "spread_in_decades": 2.3}, {"celsius": 350, "log10_per_second": {"r²SCAN+rVV10": 3.3, "HSE06-D3(BJ)": 2.0, "rev-vdW-DF2": 1.4, "RPBE": -7.9, "ωB97M-V": 3.0}, "spread_in_decades": 1.9}]}, {"of": "From the path's start over the saddle. The molecule can desorb instead, so this doesn't rank gases by how readily they react. Another stretch of the step rises by more than this barrier, so the whole step can be slower.", "rates": [{"celsius": 150, "log10_per_second": {"r²SCAN+rVV10": 7.2, "HSE06-D3(BJ)": 6.7, "rev-vdW-DF2": 6.9, "RPBE": null, "ωB97M-V": 7.3}, "spread_in_decades": 0.6}, {"celsius": 250, "log10_per_second": {"r²SCAN+rVV10": 8.1, "HSE06-D3(BJ)": 7.7, "rev-vdW-DF2": 7.9, "RPBE": null, "ωB97M-V": 8.2}, "spread_in_decades": 0.5}, {"celsius": 350, "log10_per_second": {"r²SCAN+rVV10": 8.8, "HSE06-D3(BJ)": 8.4, "rev-vdW-DF2": 8.5, "RPBE": null, "ωB97M-V": 8.9}, "spread_in_decades": 0.5}]}, {"of": "Backwards from the path's end over the saddle. The molecule can desorb instead, so this doesn't rank gases by how readily they react.", "rates": [{"celsius": 150, "log10_per_second": {"r²SCAN+rVV10": 1.0, "HSE06-D3(BJ)": 1.8, "rev-vdW-DF2": 2.5, "RPBE": null, "ωB97M-V": 0.7}, "spread_in_decades": 1.8}, {"celsius": 250, "log10_per_second": {"r²SCAN+rVV10": 3.2, "HSE06-D3(BJ)": 3.9, "rev-vdW-DF2": 4.5, "RPBE": null, "ωB97M-V": 3.0}, "spread_in_decades": 1.5}, {"celsius": 350, "log10_per_second": {"r²SCAN+rVV10": 4.7, "HSE06-D3(BJ)": 5.3, "rev-vdW-DF2": 5.8, "RPBE": null, "ωB97M-V": 4.5}, "spread_in_decades": 1.3}]}]}, "notes": ["Once the gas had left, the ligand moved to another atom, from Ga44 to Ga45."], "states": {"about": "All of these are r²SCAN+rVV10's, unless a key names another method. An atom's number is its place in the cell, and a bonded neighbour is any atom within about 1.3 times the sum of the covalent radii, which at a saddle can be a mere contact. Energies count from the surface before the step, with any arriving gas far away. An imaginary wavenumber is from DFT's curvature along a direction that the optimiser's model gave, so its size is a lower limit. Stiff vibrations are the harmonic ones above 1300 cm⁻¹, of the atoms around the reacting bonds alone. A slab's gap and edges are those of the whole thin slab at its k-points, surface states and underside included, so they aren't the material's own. Where a molecule has no bound empty level, its LUMO is a state of its box. The dipole is the whole cell's, and is positive where its positive end is on top.", "in_order": [{"state": "the surface before the step", "is": "a minimum", "bonded_neighbours_Å": {"Ga44": "F173 1.83, F96 1.84, F172 1.84, F171 1.85, F175 1.85", "F183": "Ga45 1.74"}, "bader_charges_e": {"Ga44": 2.23, "F183": -0.72}, "gap_eV": {"r²SCAN+rVV10": 4.49, "HSE06-D3(BJ)": 6.03}, "band_edges_from_the_vacuum_eV": {"r²SCAN+rVV10": {"highest_filled": -10.25, "lowest_empty": -5.76}, "HSE06-D3(BJ)": {"highest_filled": -11.43, "lowest_empty": -5.4}}, "dipole_e_Å": 0.0}, {"state": "the arriving gas", "is": "a molecule of SiCH₃Cl₃", "lengths_Å": {"Si193–Cl194": 2.04}, "stiff_vibrations_per_cm": [1443, 1444, 3043, 3127, 3128], "bonded_neighbours_Å": {"Si193": "C197 1.84, Cl195 2.04, Cl194 2.04, Cl196 2.04", "Cl194": "Si193 2.04"}, "bader_charges_e": {"Si193": 2.99, "Cl194": -0.78}, "homo_lumo_gap_eV": {"r²SCAN+rVV10": 7.48, "HSE06-D3(BJ)": 8.03}}, {"state": "the path's start", "is": "a minimum", "energy_eV": -0.91, "lengths_Å": {"Cl194–Ga44": 2.44, "Si193–F183": 3.78, "Si193–Cl194": 2.15}, "stiff_vibrations_per_cm": [1430, 1441, 3038, 3116, 3138], "bonded_neighbours_Å": {"Ga44": "F96 1.87, F172 1.87, F171 1.88, F175 1.88, F173 1.90, Cl194 2.44", "F183": "Ga45 1.74", "Si193": "C197 1.82, Cl195 2.01, Cl196 2.02, Cl194 2.15", "Cl194": "Si193 2.15, Ga44 2.44"}, "bader_charges_e": {"Ga44": 2.18, "F183": -0.73, "Si193": 2.97, "Cl194": -0.68, "sum over the atoms from the gas": 0.16}, "gap_eV": {"r²SCAN+rVV10": 3.66, "HSE06-D3(BJ)": 4.69}, "dipole_e_Å": 0.65}, {"state": "the saddle", "is": "a saddle", "energy_eV": -0.5, "lengths_Å": {"Cl194–Ga44": 2.37, "Si193–F183": 2.2, "Si193–Cl194": 2.25}, "angles_deg": {"Si193–Cl194–Ga44": 117, "Cl194–Si193–F183": 76}, "imaginary_wavenumber_per_cm": 97, "stiff_vibrations_per_cm": [1439, 1444, 3029, 3116, 3133], "bonded_neighbours_Å": {"Ga44": "F172 1.88, F171 1.88, F96 1.88, F175 1.90, F173 1.91, Cl194 2.37", "F183": "Ga45 1.80, Si193 2.20", "Si193": "C197 1.85, Cl196 2.02, Cl195 2.07, Cl194 2.25, F183 2.20", "Cl194": "Si193 2.25, Ga44 2.37"}, "bader_charges_e": {"Ga44": 2.17, "F183": -0.78, "Si193": 2.94, "Cl194": -0.65}, "gap_eV": {"r²SCAN+rVV10": 3.4, "HSE06-D3(BJ)": 4.39}, "dipole_e_Å": 0.66}, {"state": "the path's end", "is": "a minimum", "energy_eV": -1.48, "lengths_Å": {"Cl194–Ga44": 2.17, "Si193–F183": 1.65, "Si193–Cl194": 3.69}, "stiff_vibrations_per_cm": [1422, 1429, 3030, 3111, 3140], "bonded_neighbours_Å": {"Ga44": "F172 1.89, F171 1.92, F96 1.92, F173 1.97, F175 1.99, Cl194 2.17", "F183": "Si193 1.65, Ga45 2.03", "Si193": "F183 1.65, C197 1.81, Cl196 2.00, Cl195 2.07", "Cl194": "Ga44 2.17"}, "bader_charges_e": {"Ga44": 2.12, "F183": -0.86, "Si193": 3.06, "Cl194": -0.59}, "gap_eV": {"r²SCAN+rVV10": 3.04, "HSE06-D3(BJ)": 4.11}, "dipole_e_Å": 1.05, "other_bonds_since_the_reactants": "Ga16–Cl195 formed"}, {"state": "the surface after the step", "is": "a minimum", "lengths_Å": {"Cl194–Ga44": 3.87}, "bonded_neighbours_Å": {"Ga44": "F173 1.83, F96 1.84, F172 1.84, F171 1.84, F175 1.85", "Cl194": "Ga45 2.13"}, "bader_charges_e": {"Ga44": 2.22, "Cl194": -0.56}, "gap_eV": {"r²SCAN+rVV10": 3.32, "HSE06-D3(BJ)": 4.38}, "band_edges_from_the_vacuum_eV": {"r²SCAN+rVV10": {"highest_filled": -9.01, "lowest_empty": -5.69}, "HSE06-D3(BJ)": {"highest_filled": -9.7, "lowest_empty": -5.33}}, "dipole_e_Å": 0.09, "other_bonds_since_the_reactants": "Ga45–Cl194 formed"}, {"state": "the leaving gas", "is": "a molecule of SiCH₃Cl₂F", "lengths_Å": {"Si193–F183": 1.58}, "stiff_vibrations_per_cm": [1443, 1446, 3039, 3123, 3130], "bonded_neighbours_Å": {"F183": "Si193 1.58", "Si193": "F183 1.58, C197 1.83, Cl196 2.03, Cl195 2.03"}, "bader_charges_e": {"F183": -0.87, "Si193": 3.1}, "homo_lumo_gap_eV": {"r²SCAN+rVV10": 7.93, "HSE06-D3(BJ)": 8.3}}]}, "structures": {"about": "Positions in Å of the reacting groups and the atoms that hold them, with the vacuum along +z. The minima and saddles are r²SCAN+rVV10's. The slab is periodic in its plane, so two bonded atoms may be printed a cell apart.", "the path's start": "Ga16 -2.63 4.23 14.67; Ga44 1.21 7.73 14.90; Ga45 0.97 4.19 15.08; F96 -0.55 7.33 15.39; F171 3.00 8.11 14.48; F172 0.94 9.53 15.37; F173 0.68 8.09 13.12; F175 1.53 5.93 14.48; F183 0.56 4.65 16.71; Si193 0.40 7.86 18.69; Cl194 1.87 7.35 17.22; Cl195 -0.97 6.39 18.76; Cl196 1.53 7.85 20.37; C197 -0.31 9.50 18.32; H198 0.46 10.24 18.11; H199 -1.00 9.42 17.48; H200 -0.88 9.82 19.20", "the saddle": "Ga16 -2.63 4.24 14.72; Ga44 1.20 7.70 14.91; Ga45 1.03 4.17 15.03; F96 -0.58 7.27 15.32; F171 2.98 8.08 14.47; F172 0.93 9.50 15.36; F173 0.68 8.08 13.12; F175 1.52 5.89 14.42; F183 0.86 4.65 16.75; Si193 0.19 6.02 18.34; Cl194 1.70 7.23 17.18; Cl195 -1.59 5.10 17.82; Cl196 1.35 4.86 19.54; C197 -0.43 7.48 19.29; H198 0.40 8.05 19.70; H199 -1.02 8.11 18.63; H200 -1.07 7.12 20.09", "the path's end": "Ga16 -2.62 4.19 14.82; Ga44 1.29 7.75 15.04; Ga45 1.03 4.16 14.88; F96 -0.54 7.26 15.32; F171 3.05 8.13 14.38; F172 0.88 9.58 15.31; F173 0.74 8.04 13.17; F175 1.53 5.87 14.44; F183 0.57 4.70 16.78; Si193 -0.44 4.69 18.08; Cl194 1.90 7.37 17.09; Cl195 -2.03 3.60 17.33; Cl196 0.50 3.54 19.42; C197 -0.95 6.33 18.65; H198 -0.10 6.87 19.08; H199 -1.39 6.93 17.86; H200 -1.71 6.18 19.43", "the deeper bound state": "Ga42 5.02 11.27 14.88; Ga44 1.16 7.79 14.68; Ga45 0.96 4.23 15.14; F96 -0.49 7.33 15.36; F171 2.96 8.10 14.44; F172 0.99 9.46 15.43; F173 0.59 8.19 12.98; F175 1.54 5.98 14.49; F183 2.92 10.15 18.14; Si193 4.01 11.20 18.52; Cl194 0.56 4.84 17.15; Cl195 4.79 10.72 20.32; Cl196 5.66 10.88 17.21; C197 3.45 12.93 18.38; H198 2.73 13.13 19.17; H199 4.28 13.63 18.44; H200 2.94 13.06 17.42"}, "run_times": ["search for a molecule's low forms with the learned potential OrbMol-v2, 2 runs (8 atoms): 15 to 17 s each on 8 vCPUs (AMD EPYC, Intel Xeon).", "search for the step's paths with the learned potential PET-MAD and D3(BJ) (200 atoms): 7,900 s on 16 vCPUs (Intel Xeon).", "r²SCAN+rVV10 relaxation, with the learned potential PET-MAD choosing the steps, 12 runs (192 to 200 atoms): 59 to 510 s each on 16 vCPUs (AMD EPYC, Intel Xeon).", "r²SCAN+rVV10 single point, with a search for lower electronic states, 15 runs (192 to 200 atoms): 102 to 377 s each on 16 vCPUs (AMD EPYC, Intel Xeon, Intel Xeon 6975P-C).", "r²SCAN+rVV10 relaxation of a molecule in the DFT code, with the learned potential PET-MAD choosing the steps, 3 runs (8 atoms): 27 to 61 s each on 8 vCPUs (AMD EPYC, Intel Xeon).", "r²SCAN+rVV10 single point of a molecule in the DFT code, with a search for lower electronic states, 5 runs (8 atoms): 29 to 70 s each on 8 vCPUs (AMD EPYC, Intel Xeon).", "r²SCAN+rVV10 search for saddles and their ends in the DFT code, with the learned potential PET-MAD choosing the steps (200 atoms): 2,226 s on 16 vCPUs (AMD EPYC).", "rev-vdW-DF2 single point of a molecule in the DFT code, with a search for lower electronic states, 4 runs (8 atoms): 39 to 59 s each on 8 vCPUs (AMD EPYC, Intel Xeon).", "RPBE single point of a molecule in the DFT code, with a search for lower electronic states, 4 runs (8 atoms): 21 to 33 s each on 8 vCPUs (AMD EPYC, Intel Xeon).", "HSE06-D3(BJ) single point of a molecule in the DFT code, with a search for lower electronic states, 4 runs (8 atoms): 44 to 61 s each on 8 vCPUs (AMD EPYC, Intel Xeon).", "ωB97M-V single point of a molecule in the DFT code, with a search for lower electronic states, 2 runs (8 atoms): 223 to 229 s each on 8 vCPUs (AMD EPYC).", "rev-vdW-DF2 single point, with a search for lower electronic states, 4 runs (192 to 200 atoms): 66 to 220 s each on 16 vCPUs (AMD EPYC, Intel Xeon).", "RPBE single point, with a search for lower electronic states, 4 runs (192 to 200 atoms): 50 to 330 s each on 16 vCPUs (AMD EPYC, Intel Xeon).", "HSE06-D3(BJ) single point, with a search for lower electronic states, 3 runs (192 atoms): 19 to 21 s each on one H200.", "ωB97M-V single point, with a search for lower electronic states, 3 runs (192 atoms): 53 to 58 s each on one H200.", "rev-vdW-DF2 single points on 4 structures in the DFT code, with a search for lower electronic states (200 atoms): 475 s on 16 vCPUs (AMD EPYC).", "RPBE single points on 4 structures in the DFT code, with a search for lower electronic states (200 atoms): 641 s on 16 vCPUs (AMD EPYC 9755).", "HSE06-D3(BJ) single points on 4 structures in the DFT code, with a search for lower electronic states (200 atoms): 99 s on one H100.", "ωB97M-V single points on 4 structures in the DFT code, with a search for lower electronic states (200 atoms): 252 s on one H100.", "r²SCAN+rVV10 force constants by finite differences in the DFT code, 5 runs (192 to 200 atoms): 720 to 3,580 s each on 16 vCPUs (AMD EPYC, Intel Xeon).", "r²SCAN+rVV10 force constants by finite differences in the DFT code, 2 runs (8 atoms): 338 to 445 s each on 8 vCPUs (AMD EPYC, Intel Xeon).", "search for bound states with the learned potential PET-MAD and D3(BJ) (200 atoms): 434 s on 16 vCPUs (Intel Xeon).", "HSE06-D3(BJ) single point, with a search for lower electronic states (200 atoms): 26 s on one H100.", "ωB97M-V single point, with a search for lower electronic states (200 atoms): 66 s on one H100.", "search for low forms with the learned potential PET-MAD and D3(BJ) (192 atoms): 2,413 s on 16 vCPUs (AMD EPYC).", "r²SCAN+rVV10 relaxation of a molecule in the DFT code, with the learned potential OrbMol-v2 choosing the steps, 2 runs (8 atoms): 35 to 36 s each on 16 vCPUs (AMD EPYC).", "a run of the DFT code that needed more memory, 2 runs (8 atoms): 96 to 100 s each on 8 vCPUs (AMD EPYC).", "ωB97M-V single point of a molecule in the DFT code, with a search for lower electronic states, 2 runs (8 atoms): 15 to 22 s each on one H200."]}